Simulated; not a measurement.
{"material": "P4₁2₁2 Ti₅Si₄(001) on P6₃/mmc Ta₄AlC₃(0001)", "family": "joints between two conductors", "design": {"substrate": "Ta4AlC3", "film": "Ti5Si4", "fit": 1}, "method": "One abrupt interface between two stoichiometric slabs in vacuum, at 0 K, with the film strained to the substrate. Indices are on the axes of each space group's standard setting. Each crystal was relaxed beforehand in r²SCAN+rVV10 in VASP. The learned potential PET-MAD ranked its faces and endings, and with D3 chose the arrangement, and but for magnetic metals and some other magnets set the film's thinning and inner displacements and each slab's far face, which DFT holds as they are. r²SCAN+rVV10 in our DFT code (PAW, 480 eV, dipole correction) relaxed up to 6 Å on each side of the interface, and the same atoms of each slab alone, for up to three pairs of endings. The values are those of the pair with the highest work of separation less the cost of its two cuts, which is the potential's less what the bare slabs gain in DFT.", "check_against_measurements": {"summary": "The works were compared with published values for 30 pairs. The 6 pairs of solid elements, whose values rest on estimated surface energies, were 0.27 J/m² off (root mean square), but the 24 of a metal on a carbide, nitride or boride, mostly measured as liquid drops and then raised by 28% (the median by which the solid metals' calculated surface energies exceed their liquids' measured surface tensions), were 1.3 J/m² too high on average, and their differences hardly beat predicting none (1.15 against 1.26 J/m²). The work functions of 41 faces, nearly all of elements, were 0.31 eV off, and 0.11 eV too low on average. Works between other compounds, and the distance, are unchecked. About a fifth of the library was added after this comparison: most of its magnets, ordered alloys and semimetals, every crystal of over 24 atoms, and those with Pr, Nd or a noble gas.", "properties": {"work of separation": {"bar": "missed, with an error in a change of 1.18 J/m², against a bar of 0.45 and 1.44 for predicting no change", "least_change_taken_as_resolved": "1.45 J/m²"}, "contact potential": {"bar": "missed, with an error in a change of 0.41 eV, against a bar of 0.30 and 0.82 for predicting no change", "least_change_taken_as_resolved": "0.45 eV"}}}, "warnings": ["Only those faces of Ti₅Si₄ that have small cells were tried, so it may have one of lower energy.", "Nothing tests how far the two crystals would react in time, or whether this interface could be grown. Other faces, endings or oxygen contents can give very different values."], "substrate": {"formula": "Ta4AlC3", "space_group": "P6_3/mmc", "lattice_lengths_A": [3.118, 3.118, 24.13], "face": "(0001)", "cells_in_the_ending": 1, "outer_planes_before_relaxing": "Ta, C at 1.2 Å, Ta at 2.5 Å", "on_the_relaxed_bare_face": "each element's outermost atom lies at a depth of 0.0 Å for Ta, 1.1 Å for C and 9.8 Å for Al", "bare_work_function_eV": 4.94}, "film": {"formula": "Ti5Si4", "space_group": "P4_12_12", "lattice_lengths_A": [6.679, 6.679, 12.144], "face": "(001)", "cells_in_the_ending": 1, "outer_planes_before_relaxing": "Ti, Si₂ at 0.5 Å, Ti₂ at 1.1 Å, Si₂ at 1.8 Å", "on_the_relaxed_bare_face": "each element's outermost atom lies at a depth of 0.0 Å for Si and 0.1 Å for Ti", "note": "The lattice lengths are the unstrained crystal's, and the bare levels the strained film's.", "bare_work_function_eV": 4.39}, "fit": "3 cells of Ti₅Si₄(001) on 15 of Ta₄AlC₃(0001), with [110] along [11-20], in 126.3 Å² and 228 atoms; the film is strained by −0.9% and −4.7% in the plane and +1.6% along its normal", "values": {"work_of_separation_J_per_m2": 3.75, "shortest_distance_across_A": 2.46, "contact_potential_eV": -0.54}, "standard_errors": {"work_of_separation_J_per_m2": 0.03, "contact_potential_eV": 0.43, "shortest_distance_across_A": 0.02}, "definitions": {"work_of_separation_J_per_m2": "The energy to part the interface into two relaxed slabs, with the film still strained.", "shortest_distance_across_A": "The shortest distance between an atom of the substrate and one of the film.", "contact_potential_eV": "The film's work function less the substrate's, on the bare faces that join.", "standard_errors": "Rough allowances for tied endings, a field in a slab, charge in r²SCAN's bands or a semimetal's gap on the k-mesh. They aren't statistical, and leave out the method's own error."}, "search": ["the learned potential PET-MAD, with D3's dispersion, relaxed 96 placings of 6 pairs of endings, and has a work of separation of 4.27 J/m² for this one", "Ta₄AlC₃ ends, before relaxing and in one cell of its face, in Ta, C at 1.2 Å, Ta at 2.5 Å", "Ti₅Si₄ ends, before relaxing and in one cell of its face, in Ti, Si₂ at 0.5 Å, Ti₂ at 1.1 Å, Si₂ at 1.8 Å", "Ti₅Si₄ is chiral, and the search may have laid it in either hand"], "other_endings": ["in the same DFT with Ti₅Si₄ ending in Ti, Ti at 0.4 Å, Si₂ at 0.9 Å, Ti₂ at 1.5 Å, which ranks 0.02 J/m² behind: contact potential −1.40 eV and work of separation 3.78 J/m², with a bare work function of 3.53 eV for Ti₅Si₄ and Ti–Ta nearest across (its joined cell's furthest atom, of Si, moved 1.86 Å; less sure, for a rearranged joined cell)", "in the same DFT with Ti₅Si₄ ending in Si, Ti at 0.4 Å, Ti at 0.8 Å, Ti at 1.2 Å (the cut goes through a plane of Si₂, and leaves it partly filled, with Si), which ranks 0.19 J/m² behind: contact potential −0.93 eV and work of separation 3.69 J/m², with a bare work function of 4.01 eV for Ti₅Si₄ and Si–Ta nearest across (its joined cell's furthest atom, of Si, moved 1.19 Å)", "another pair of endings ties with the first, in this ranking or in the potential's alone, so its values could have come first"], "bonding": "shortest distance across 2.46 Å (Si–Ta, the film's atom first); contacts within 1.17 times their covalent radii and 0.7 Å of both atoms' shortest: Si–Ta 12.7 per nm² at 2.46–2.89 Å, Ti–Ta 12.7 per nm² at 2.59–3.22 Å", "structure": {"cell_A": [[-9.355, 0.0, 0.0], [4.678, -13.503, 0.0], [0.0, 0.0, 38.4]], "symbols": "Al Ta C Ta C Ta C Ta Al Ta C Ta C Ta C Ta Al Ta C Ta C Ta C Ta Al Ta C Ta C Ta C Ta Al Ta C Ta C Ta C Ta Al Ta C Ta C Ta C Ta Al Ta C Ta C Ta C Ta Al Ta C Ta C Ta C Ta Al Ta C Ta C Ta C Ta Al Ta C Ta C Ta C Ta Al Ta C Ta C Ta C Ta Al Ta C Ta C Ta C Ta Al Ta C Ta C Ta C Ta Al Ta C Ta C Ta C Ta Al Ta C Ta C Ta C Ta Ti Ti Si Si Ti Ti Si Si Ti Ti Ti Si Si Ti Ti Si Si Ti Ti Ti Si Si Ti Ti Si Si Ti Ti Ti Si Si Ti Ti Si Si Ti Ti Ti Si Si Ti Ti Si Si Ti Ti Ti Si Si Ti Ti Si Si Ti Ti Ti Si Si Ti Ti Si Si Ti Ti Ti Si Si Ti Ti Si Si Ti Ti Ti Si Si Ti Ti Si Si Ti Ti Ti Si Si Ti Ti Si Si Ti Ti Ti Si Si Ti Ti Si Si Ti Ti Ti Si Si Ti Ti Si Si Ti", "substrate_atoms": 120, "positions_from_the_learned_potential_A": [[-1.56, -9.91, 7.51], [-3.12, -10.8, 9.71], [-3.12, -9.0, 10.9], [-1.56, -9.9, 12.19], [-3.13, -10.8, 13.51], [-3.1, -9.0, 14.86], [-1.56, -9.88, 16.19], [-3.13, -10.78, 17.34], [-3.12, -7.21, 7.51], [-4.68, -8.1, 9.71], [-4.68, -6.3, 10.9], [-3.12, -7.2, 12.19], [-4.67, -8.1, 13.5], [-4.68, -6.29, 14.83], [-3.13, -7.2, 16.13], [-4.73, -8.1, 17.28], [-4.68, -4.51, 7.51], [-6.24, -5.4, 9.71], [-6.24, -3.6, 10.9], [-4.68, -4.5, 12.19], [-6.24, -5.4, 13.5], [-6.24, -3.61, 14.82], [-4.7, -4.48, 16.11], [-6.23, -5.37, 17.38], [-6.24, -1.8, 7.51], [-7.8, -2.7, 9.71], [-7.8, -0.9, 10.9], [-6.24, -1.8, 12.19], [-7.8, -2.69, 13.49], [-7.84, -0.88, 14.8], [-6.24, -1.76, 16.02], [-7.73, -2.67, 17.28], [1.56, -9.91, 7.51], [-0.0, -10.8, 9.71], [-0.0, -9.0, 10.9], [1.56, -9.9, 12.19], [0.01, -10.8, 13.51], [-0.02, -9.0, 14.86], [1.57, -9.91, 16.09], [0.01, -10.79, 17.34], [0.0, -7.21, 7.51], [-1.56, -8.1, 9.71], [-1.56, -6.3, 10.9], [-0.0, -7.2, 12.19], [-1.56, -8.12, 13.49], [-1.56, -6.35, 14.82], [0.01, -7.2, 16.14], [-1.56, -8.0, 17.4], [-1.56, -4.51, 7.51], [-3.12, -5.4, 9.71], [-3.12, -3.6, 10.9], [-1.56, -4.5, 12.19], [-3.11, -5.41, 13.5], [-3.12, -3.59, 14.81], [-1.56, -4.56, 16.05], [-3.14, -5.38, 17.26], [-3.12, -1.8, 7.51], [-4.68, -2.7, 9.71], [-4.68, -0.9, 10.9], [-3.12, -1.8, 12.19], [-4.68, -2.69, 13.5], [-4.64, -0.88, 14.8], [-3.11, -1.82, 16.13], [-4.75, -2.67, 17.27], [0.0, -12.61, 7.51], [-1.56, -13.5, 9.71], [-1.56, -11.7, 10.9], [-0.0, -12.6, 12.19], [-1.56, -13.49, 13.51], [-1.56, -11.67, 14.81], [0.06, -12.57, 16.13], [-1.57, -13.41, 17.16], [-4.68, -9.91, 7.51], [3.11, -10.8, 9.71], [3.12, -9.0, 10.9], [-4.68, -9.9, 12.19], [3.12, -10.8, 13.5], [3.12, -9.0, 14.82], [-4.69, -9.91, 16.1], [3.12, -10.89, 17.24], [-6.24, -7.21, 7.51], [1.56, -8.1, 9.71], [1.56, -6.3, 10.9], [-6.24, -7.2, 12.19], [1.55, -8.1, 13.5], [1.56, -6.29, 14.84], [-6.24, -7.18, 16.08], [1.61, -8.1, 17.28], [1.56, -4.51, 7.51], [-0.0, -5.4, 9.71], [-0.0, -3.6, 10.9], [1.56, -4.5, 12.19], [-0.01, -5.41, 13.5], [0.0, -3.59, 14.82], [-7.77, -4.48, 16.11], [0.03, -5.38, 17.28], [0.0, -1.8, 7.51], [-1.56, -2.7, 9.71], [-1.56, -0.9, 10.9], [-0.0, -1.8, 12.19], [-1.56, -2.71, 13.49], [-1.56, -0.93, 14.85], [-0.01, -1.82, 16.12], [-1.56, -2.8, 17.3], [3.12, -12.61, 7.51], [1.56, -13.5, 9.71], [1.56, -11.7, 10.9], [3.12, -12.6, 12.19], [-3.1, -0.0, 13.49], [1.57, -11.73, 14.83], [3.11, -12.7, 16.13], [-3.11, -0.07, 17.42], [-3.12, -12.61, 7.51], [4.67, -13.5, 9.71], [-4.68, -11.7, 10.9], [-3.12, -12.6, 12.19], [-0.02, -0.0, 13.49], [-4.69, -11.72, 14.83], [-3.18, -12.57, 16.12], [-0.02, -0.07, 17.41], [0.09, -9.73, 30.89], [-2.9, -9.79, 30.27], [-3.08, -7.2, 30.4], [1.63, -7.83, 30.08], [-0.75, -7.51, 29.53], [-0.68, -12.04, 29.44], [-0.2, -5.28, 28.72], [-1.05, -9.74, 28.64], [1.66, -9.8, 28.38], [-3.0, -8.22, 27.92], [1.69, -6.66, 27.49], [-1.14, -6.69, 27.12], [-0.19, -11.17, 27.0], [-0.6, -4.42, 26.34], [-0.64, -8.89, 26.27], [1.71, -8.53, 25.77], [-2.98, -9.38, 25.61], [-2.98, -6.7, 25.24], [0.07, -6.7, 24.82], [-6.24, -6.7, 24.35], [3.12, -9.38, 24.03], [-1.57, -8.53, 23.88], [0.77, -8.92, 23.39], [0.74, -4.43, 23.3], [0.36, -11.2, 22.62], [1.24, -6.7, 22.47], [-1.57, -6.62, 22.2], [-6.23, -8.2, 21.71], [-1.54, -9.86, 21.46], [1.15, -9.73, 21.03], [0.4, -5.2, 20.89], [0.76, -11.97, 20.05], [0.76, -7.52, 19.98], [-1.57, -7.96, 19.94], [-6.24, -7.15, 19.29], [3.1, -9.67, 19.47], [0.09, -0.73, 30.89], [-2.9, -0.79, 30.27], [1.6, -11.7, 30.4], [-3.05, -12.33, 30.08], [3.93, -12.02, 29.53], [-0.68, -3.03, 29.44], [-4.88, -9.78, 28.72], [-1.05, -0.74, 28.64], [-7.69, -0.79, 28.38], [1.68, -12.72, 27.92], [-2.99, -11.16, 27.49], [3.54, -11.19, 27.12], [-0.19, -2.17, 27.0], [-5.28, -8.92, 26.34], [4.04, -13.4, 26.27], [-2.97, -13.04, 25.77], [-2.98, -0.38, 25.61], [1.7, -11.2, 25.24], [-4.61, -11.2, 24.82], [-1.55, -11.21, 24.37], [-6.23, -0.38, 24.03], [3.11, -12.99, 23.91], [-3.91, -13.43, 23.39], [-3.94, -8.92, 23.32], [0.34, -2.2, 22.6], [-3.44, -11.23, 22.51], [3.13, -11.16, 22.13], [-1.54, -12.72, 21.7], [-1.55, -0.66, 21.6], [-8.19, -0.75, 21.03], [-4.26, -9.74, 20.95], [0.48, -2.91, 19.87], [-3.87, -12.02, 19.99], [3.11, -12.45, 19.48], [-1.55, -11.67, 19.26], [-6.25, -1.0, 19.49], [-4.59, -5.23, 30.89], [1.77, -5.29, 30.27], [-7.76, -2.7, 30.4], [-3.05, -3.33, 30.08], [-5.42, -3.01, 29.53], [-5.36, -7.54, 29.44], [-4.88, -0.77, 28.72], [-5.73, -5.24, 28.64], [-3.01, -5.3, 28.38], [-7.68, -3.72, 27.92], [-2.99, -2.16, 27.49], [-5.82, -2.19, 27.12], [-4.87, -6.67, 27.0], [-0.6, -13.42, 26.34], [-5.31, -4.39, 26.27], [-2.97, -4.03, 25.77], [-7.66, -4.88, 25.61], [-7.66, -2.2, 25.24], [-4.61, -2.2, 24.82], [-1.55, -2.19, 24.38], [-1.55, -4.86, 24.04], [-6.24, -4.04, 23.85], [-3.9, -4.43, 23.37], [0.74, -13.44, 23.32], [-4.35, -6.68, 22.55], [-3.42, -2.22, 22.5], [-6.23, -2.16, 22.11], [-1.54, -3.68, 21.71], [-6.23, -5.31, 21.27], [-3.52, -5.18, 20.96], [-4.27, -0.75, 20.95], [-3.9, -7.48, 20.0], [-3.58, -2.93, 19.84], [-6.23, -3.53, 19.35], [-1.55, -1.36, 19.3], [-1.58, -5.44, 19.47]], "relaxed_positions_A": [[-1.56, -9.91, 7.51], [-3.12, -10.8, 9.71], [-3.12, -9.0, 10.9], [-1.56, -9.9, 12.19], [-3.12, -10.8, 13.51], [-3.12, -9.0, 14.88], [-1.56, -9.88, 16.19], [-3.13, -10.79, 17.36], [-3.12, -7.21, 7.51], [-4.68, -8.1, 9.71], [-4.68, -6.3, 10.9], [-3.12, -7.2, 12.19], [-4.67, -8.1, 13.51], [-4.68, -6.3, 14.85], [-3.12, -7.21, 16.14], [-4.73, -8.1, 17.3], [-4.68, -4.51, 7.51], [-6.24, -5.4, 9.71], [-6.24, -3.6, 10.9], [-4.68, -4.5, 12.19], [-6.24, -5.4, 13.5], [-6.24, -3.6, 14.84], [-4.69, -4.48, 16.11], [-6.24, -5.37, 17.34], [-6.24, -1.8, 7.51], [-7.8, -2.7, 9.71], [-7.8, -0.9, 10.9], [-6.24, -1.8, 12.19], [-7.8, -2.7, 13.51], [-7.8, -0.88, 14.84], [-6.24, -1.78, 16.07], [-7.74, -2.68, 17.29], [1.56, -9.91, 7.51], [-0.0, -10.8, 9.71], [-0.0, -9.0, 10.9], [1.56, -9.9, 12.19], [0.0, -10.8, 13.51], [-0.0, -9.0, 14.88], [1.57, -9.91, 16.11], [0.01, -10.79, 17.36], [0.0, -7.21, 7.51], [-1.56, -8.1, 9.71], [-1.56, -6.3, 10.9], [-0.0, -7.2, 12.19], [-1.56, -8.11, 13.51], [-1.56, -6.32, 14.86], [0.0, -7.2, 16.14], [-1.56, -8.03, 17.39], [-1.56, -4.51, 7.51], [-3.12, -5.4, 9.71], [-3.12, -3.6, 10.9], [-1.56, -4.5, 12.19], [-3.12, -5.4, 13.51], [-3.12, -3.6, 14.85], [-1.56, -4.55, 16.1], [-3.15, -5.4, 17.29], [-3.12, -1.8, 7.51], [-4.68, -2.7, 9.71], [-4.68, -0.9, 10.9], [-3.12, -1.8, 12.19], [-4.67, -2.69, 13.51], [-4.67, -0.88, 14.84], [-3.12, -1.81, 16.14], [-4.74, -2.68, 17.29], [0.0, -12.61, 7.51], [-1.56, -13.5, 9.71], [-1.56, -11.7, 10.9], [-0.0, -12.6, 12.19], [-1.56, -13.49, 13.51], [-1.56, -11.68, 14.85], [0.05, -12.56, 16.14], [-1.56, -13.42, 17.2], [-4.68, -9.91, 7.51], [3.11, -10.8, 9.71], [3.12, -9.0, 10.9], [-4.68, -9.9, 12.19], [3.12, -10.8, 13.5], [3.12, -9.01, 14.83], [-4.68, -9.91, 16.11], [3.12, -10.87, 17.25], [-6.24, -7.21, 7.51], [1.56, -8.1, 9.71], [1.56, -6.3, 10.9], [-6.24, -7.2, 12.19], [1.55, -8.1, 13.51], [1.56, -6.3, 14.85], [-6.24, -7.19, 16.09], [1.61, -8.09, 17.3], [1.56, -4.51, 7.51], [-0.0, -5.4, 9.71], [-0.0, -3.6, 10.9], [1.56, -4.5, 12.19], [-0.0, -5.4, 13.51], [-0.0, -3.6, 14.85], [-7.79, -4.49, 16.12], [0.03, -5.4, 17.3], [0.0, -1.8, 7.51], [-1.56, -2.7, 9.71], [-1.56, -0.9, 10.9], [-0.0, -1.8, 12.19], [-1.56, -2.71, 13.51], [-1.56, -0.91, 14.87], [-0.01, -1.81, 16.13], [-1.56, -2.78, 17.33], [3.12, -12.61, 7.51], [1.56, -13.5, 9.71], [1.56, -11.7, 10.9], [3.12, -12.6, 12.19], [-3.11, 0.0, 13.51], [1.55, -11.71, 14.86], [3.12, -12.67, 16.12], [-3.1, -0.06, 17.41], [-3.12, -12.61, 7.51], [4.67, -13.5, 9.71], [-4.68, -11.7, 10.9], [-3.12, -12.6, 12.19], [-0.01, 0.0, 13.51], [-4.67, -11.71, 14.86], [-3.17, -12.56, 16.14], [-0.02, -0.06, 17.4], [0.1, -9.71, 30.98], [-2.89, -9.76, 30.36], [-3.07, -7.17, 30.49], [1.64, -7.8, 30.17], [-0.73, -7.49, 29.62], [-0.67, -12.01, 29.54], [-0.19, -5.25, 28.81], [-1.04, -9.72, 28.73], [1.68, -9.77, 28.47], [-2.99, -8.19, 28.01], [1.7, -6.64, 27.58], [-1.13, -6.66, 27.21], [-0.18, -11.15, 27.09], [-0.59, -4.39, 26.44], [-0.62, -8.87, 26.37], [1.72, -8.51, 25.86], [-2.97, -9.36, 25.7], [-2.97, -6.67, 25.33], [0.08, -6.68, 24.92], [-6.23, -6.67, 24.45], [3.13, -9.35, 24.12], [-1.56, -8.5, 23.96], [0.78, -8.9, 23.46], [0.75, -4.42, 23.39], [0.36, -11.19, 22.71], [1.25, -6.68, 22.57], [-1.56, -6.58, 22.27], [-6.22, -8.19, 21.79], [-1.54, -9.8, 21.49], [1.15, -9.74, 21.11], [0.43, -5.19, 20.96], [0.77, -12.0, 20.11], [0.77, -7.53, 20.06], [-1.58, -7.86, 19.96], [-6.25, -7.09, 19.34], [3.1, -9.65, 19.54], [0.1, -0.71, 30.98], [-2.89, -0.76, 30.36], [1.61, -11.67, 30.49], [-3.04, -12.31, 30.17], [3.94, -11.99, 29.62], [-0.67, -3.01, 29.54], [-4.87, -9.75, 28.81], [-1.04, -0.72, 28.73], [-7.68, -0.77, 28.47], [1.69, -12.69, 28.01], [-2.98, -11.14, 27.58], [3.55, -11.16, 27.21], [-0.18, -2.14, 27.09], [-5.27, -8.89, 26.44], [4.05, -13.37, 26.37], [-2.96, -13.01, 25.86], [-2.97, -0.35, 25.7], [1.71, -11.18, 25.33], [-4.6, -11.18, 24.92], [-1.55, -11.17, 24.46], [-6.23, -0.34, 24.12], [3.12, -12.97, 24.0], [-3.9, -13.41, 23.45], [-3.93, -8.91, 23.4], [0.34, -2.18, 22.72], [-3.43, -11.2, 22.59], [3.13, -11.12, 22.22], [-1.54, -12.71, 21.76], [-1.54, -0.64, 21.65], [-8.2, -0.75, 21.1], [-4.25, -9.74, 21.02], [0.52, -2.92, 19.94], [-3.88, -12.04, 20.06], [3.12, -12.43, 19.45], [-1.55, -11.7, 19.29], [-6.26, -1.03, 19.55], [-4.58, -5.21, 30.98], [1.79, -5.26, 30.36], [-7.74, -2.67, 30.49], [-3.04, -3.3, 30.17], [-5.41, -2.99, 29.62], [-5.35, -7.51, 29.54], [-4.87, -0.75, 28.81], [-5.72, -5.22, 28.73], [-3.0, -5.27, 28.47], [-7.67, -3.69, 28.01], [-2.98, -2.14, 27.58], [-5.81, -2.16, 27.21], [-4.86, -6.64, 27.09], [-0.59, -13.39, 26.44], [-5.3, -4.37, 26.37], [-2.96, -4.01, 25.86], [-7.65, -4.85, 25.7], [-7.64, -2.17, 25.33], [-4.6, -2.18, 24.92], [-1.54, -2.16, 24.48], [-1.55, -4.83, 24.12], [-6.24, -4.01, 23.95], [-3.9, -4.41, 23.47], [0.75, -13.42, 23.38], [-4.33, -6.66, 22.67], [-3.4, -2.2, 22.6], [-6.23, -2.11, 22.25], [-1.54, -3.68, 21.78], [-6.23, -5.25, 21.4], [-3.55, -5.17, 21.04], [-4.27, -0.75, 21.04], [-3.91, -7.47, 20.08], [-3.62, -2.94, 19.92], [-6.24, -3.57, 19.38], [-1.55, -1.46, 19.4], [-1.59, -5.33, 19.56]], "largest_force_eV_per_A": 0.04}, "run_times": ["structure search with the learned potential PET-MAD and D3 (228 atoms): 774 s on 16 vCPUs (AMD EPYC).", "r²SCAN+rVV10 relaxation of a slab in our DFT code, 7 runs (108 to 228 atoms): 114 to 1,673 s each on 16 vCPUs (AMD EPYC, Intel Xeon).", "r²SCAN+rVV10 single point of a slab in our DFT code, 3 runs (228 atoms): 262 to 361 s each on 60 vCPUs (AMD EPYC, Intel Xeon).", "r²SCAN+rVV10 single point of a slab in our DFT code, 4 runs (108 to 120 atoms): 73 to 298 s each on 16 vCPUs (Intel Xeon)."]}